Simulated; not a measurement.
{"formula": "Ba3ScBi3", "space_group": "P2_1/c", "property": "surface energy and band edges", "of": {"face": "(1 0 0)", "termination": "BaBi, with Ba at 1.15 Å beneath it as cut"}, "method": {"name": "r²SCAN+rVV10 on a slab, with HSE06 for the band edges that are marked so", "program": "dft", "known_error": "In our tests on ten faces, ionisation energies were on average 0.4 eV off in HSE06 and 0.8 in r²SCAN, and up to 1.1 and 1.7 too low (MgO), and seven faces' affinities 0.3 and 0.4 eV off on average, and up to 0.9 and 1.2; the surface energy is untested."}, "notes": ["The band edges are the crystal's own, and leave out the face's states in the gap.", "The slab is bare and stoichiometric. A learned potential (PET-OMat) chose its cut and starting positions, from which r²SCAN+rVV10 relaxed it, with its middle held. A reconstruction may have been missed.", "The remaining notes are on the crystal's structure and ground state.", "Without spin–orbit coupling, the gap in r²SCAN+rVV10 of a compound of Pb, Bi or Po can be far wider than the real one, as it is in PbTe and Bi₂Te₃.", "With spin–orbit coupling a gap in r²SCAN+rVV10 is usually too narrow, so it needn't be nearer the real one than the gap without."], "caution": "The crystal's structure or ground state is in some doubt; see the notes after the results.", "values": {"surface_energy_J_per_m2": 0.55, "ionisation_energy_eV": 3.75, "electron_affinity_eV": 2.55, "ionisation_energy_hse06_eV": 3.82, "electron_affinity_hse06_eV": 2.34, "gap_at_face_eV": 1.09, "filled_surface_states_above_valence_top_eV": 0.11, "tensile_surface_stress_averaged_over_directions_N_per_m": 0.5, "outer_atoms_move_out_from_slab_middle_A": {"Bi": -0.11, "Ba": -0.2}}, "structure": {"cell": {"a": 9.885, "b": 8.745, "c": 13.877, "beta": 99.38}, "sites": [["Ba", "4e", 0.0954, 0.2365, 0.0834], ["Ba", "4e", 0.2171, 0.7378, 0.2239], ["Ba", "4e", 0.4024, 0.1798, 0.8819], ["Sc", "4e", 0.3231, 0.5803, 0.9624], ["Bi", "4e", 0.1034, 0.0746, 0.3406], ["Bi", "4e", 0.2458, 0.6091, 0.4938], ["Bi", "4e", 0.4373, 0.0807, 0.6401]], "relaxed_in": "r²SCAN+rVV10", "starting_structure": "a guess, made by putting other elements into another crystal's structure, and relaxing or resizing it with learned potentials", "slab": {"atoms": 84, "thickness_A": 29.3, "surface_cell": {"a": 8.74, "b": 13.88, "gamma": 90.0}}}, "ground_state": {"method": "r²SCAN+rVV10", "program": "dft", "energy_above_hull_meV_per_atom": 0, "magnetic_order": "none"}, "notes_on_the_results": {"notes": ["The cut breaks 9.9 Ba–Bi (3.46 to 3.79 Å) bonds per nm², besides 3.3 Ba–Ba (4.40 Å) contacts, for the two new faces together.", "The values leave out spin–orbit coupling, which takes the crystal's gap from 1.20 to 0.99 eV, and can move both band edges.", "The remaining notes are on the crystal's structure and ground state.", "The ground state's band edges weren't searched for again with spin–orbit coupling, so its gap with that may be too wide."]}, "run_times": {"this_property": ["The learned potential PET-OMat, first guess at the structure, which DFT may not use (28 atoms): 15 s on 4 vCPUs (AMD EPYC).", "The learned potential PET-OMat, screening and relaxations of candidate slabs, 3 runs (at most 128 atoms): from 56 s (1 face) to 6.6 min (14 faces) on 16 vCPUs, summing to 9.4 min.", "r²SCAN+rVV10 relaxation in a fixed cell, 8 runs (cell with vacuum): from 34 s (28 atoms, 4 k-points, 5 steps) to 4.3 min (84 atoms, 6 k-points, 6 steps) on 16 vCPUs, summing to 13 min.", "r²SCAN+rVV10 single point, 14 runs: from 8 s (28 atoms, 18 k-points) to 2.4 min (84 atoms, 9 k-points, cell with vacuum) on 16 vCPUs, summing to 11 min.", "r²SCAN+rVV10 single point with band energies, 6 runs: from 12 s (28 atoms, 18 k-points, bands at 1 k-point) to 8.7 min (84 atoms, 9 k-points, bands at 14 k-points, cell with vacuum) on 16 vCPUs, summing to 23 min.", "HSE06 single point with band energies (28 atoms, 4 k-points, bands at 3 k-points): 37 s on 32 vCPUs (Intel Xeon).", "HSE06 single point, 3 runs (cell with vacuum): from 67 s (28 atoms, 4 k-points) to 5.6 min (56 atoms, 4 k-points) on 16 vCPUs, summing to 9.6 min.", "Together these used 18 vCPU-hours.", "These runs were for 4 cuts of its faces together."]}}